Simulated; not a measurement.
{"formula": "C9H24Al2N2", "space_group": "P2/c", "property": "relaxed structure and formation energy", "method": {"name": "r²SCAN+rVV10", "program": "dft", "known_error": "On molecular and organic crystals with hydrogen in our tests, none with a Hubbard U, it put 14 formation energies 0.1 eV per atom below their measured enthalpies, and made volumes 5% too small, on average. Its competing phases and elements may have used any of our builds. Put on one zero, their energies agreed within 0.13 meV per atom in nine of ten, but about one magnetic run in fifty ended in another state."}, "notes": ["The hull is built from a list of measured and predicted phases of these elements, in the same method. Most of those were relaxed by a learned potential and then loosely by DFT, which in a few left the potential's cell as it was.", "The formation energy leaves out zero-point energy, which matters with so much hydrogen.", "The cohesive energy is relative to free atoms, and not to free molecules.", "An organic compound can lie far above the hull and still keep, since its bonds change only over high barriers.", "The groups are judged by their atoms' distances, and leave out bonds to metals.", "A label such as H1 counts that element's sites, in the structure's order.", "Our list of phases has no other structure of this formula, so none was compared.", "In a crystal of molecules, the gap in r²SCAN+rVV10 was typically 35 to 45% narrower than by G₀W₀ in our tests."], "structure": {"cell": {"a": 7.598, "b": 7.19, "c": 12.596, "beta": 114.47}, "sites": [["N", "4g", 0.1711, 0.1931, 0.2926], ["H", "4g", 0.0015, 0.0178, 0.8214], ["H", "4g", 0.1652, 0.3259, 0.8196], ["H", "4g", 0.1597, 0.2803, 0.6159], ["H", "4g", 0.1783, 0.0757, 0.5451], ["H", "4g", 0.2214, 0.2166, 0.1412], ["H", "4g", 0.2045, 0.2979, 0.9667], ["H", "4g", 0.2664, 0.4217, 0.2245], ["H", "4g", 0.3465, -0.0031, 0.4163], ["H", "4g", 0.3765, 0.2296, 0.6037], ["H", "4g", 0.3621, 0.0104, 0.7793], ["H", "4g", 0.3847, 0.3982, 0.9316], ["H", "4g", 0.4728, 0.175, 0.3783], ["Al", "4g", 0.1187, 0.3595, 0.4067], ["C", "2e", 0, 0.0704, 0.25], ["C", "4g", 0.165, 0.3063, 0.1906], ["C", "4g", 0.2188, 0.2233, 0.5569], ["C", "4g", 0.2281, 0.3921, 0.9055], ["C", "4g", 0.3492, 0.0811, 0.3451]], "relaxed_in": "r²SCAN+rVV10", "before_relaxation": {"source": "a measured one from the Crystallography Open Database", "space_group": "P2/c", "cell": {"a": 7.802, "b": 7.351, "c": 12.899, "beta": 115.01}, "sites": [["N", "4g", 0.1675, 0.1916, 0.2913], ["H", "4g", 0.0015, 0.005, 0.812], ["H", "4g", 0.1717, 0.344, 0.8357], ["H", "4g", 0.1732, 0.272, 0.6022], ["H", "4g", 0.1912, 0.097, 0.5452], ["H", "4g", 0.2061, 0.2241, 0.1476], ["H", "4g", 0.2065, 0.332, 0.9565], ["H", "4g", 0.2407, 0.4058, 0.2186], ["H", "4g", 0.3444, 0.0097, 0.4035], ["H", "4g", 0.3503, 0.231, 0.5873], ["H", "4g", 0.3522, 0.0015, 0.7828], ["H", "4g", 0.355, 0.412, 0.925], ["H", "4g", 0.4499, 0.163, 0.3679], ["Al", "4g", 0.1209, 0.3532, 0.4042], ["C", "2e", 0, 0.0707, 0.25], ["C", "4g", 0.1566, 0.3023, 0.1897], ["C", "4g", 0.2221, 0.2225, 0.5514], ["C", "4g", 0.2248, 0.4032, 0.9056], ["C", "4g", 0.3425, 0.081, 0.341]]}}, "values": {"formation_energy_eV_per_atom": -0.164, "energy_above_hull_meV_per_atom": 227, "cohesive_energy_eV_per_atom": 4.02, "band_gap_eV": 5.32, "gap_is_direct": false, "least_direct_gap_eV": 5.34, "density_g_per_cm3": 1.14, "volume_Å3_per_atom": 8.46, "magnetic_order": "none", "covalent_groups_of_non_metals_per_formula_unit": {"C5H12N2": 1, "CH3": 4}, "dimensions_of_bonding": 0, "is_polar": false, "nearest_neighbours_Å": {"H–C": 1.09, "N–C": 1.47, "Al–C": 1.97}, "neighbours": {"N": "3 C (1 at 1.47, 1 at 1.48 and 1 at 1.51 Å) and 1 Al at 2.03 Å", "H1, H2, H3, H4, H5, H6, H7, H8, H9, H10, H11 and H12": "1 C at 1.09 to 1.10 Å", "Al": "3 C (1 at 1.97, 1 at 1.98 and 1 at 2.03 Å) and 1 N at 2.03 Å [AlC₃N, with angles of 86 to 121°]", "C1": "2 H at 1.10 Å (109° apart) and 2 N at 1.48 Å (N–C–N 107°)", "C2": "2 H at 1.09 and 1.10 Å (107° apart), 1 N at 1.51 Å and 1 Al at 2.03 Å (N–C–Al 106°)", "C3 and C4": "3 H at 1.09 to 1.10 Å and 1 Al at 1.97 to 1.98 Å", "C5": "3 H at 1.09 Å and 1 N at 1.47 Å"}, "shortest_distances_of_other_pairs_Å": {"Al–Al": 3.6}, "lowest_mixture_of_other_formulas": [{"formula": "CH4", "space_group": "I-43m", "share_of_atoms": 0.811, "formation_energy_eV_per_atom": -0.258, "structure_is_from": "the Materials Project"}, {"formula": "AlN", "space_group": "P6_3mc", "share_of_atoms": 0.108, "formation_energy_eV_per_atom": -1.678, "structure_is_from": "the Materials Project"}, {"formula": "C", "share_of_atoms": 0.081}], "energy_above_that_mixture_meV_per_atom": 227}, "measured": ["Measured at 143 K: a = 7.802 Å, b = 7.351 Å, c = 12.899 Å and β = 115.01° (Lustig and Mitzel, Chemical Communications, 2000; COD 7111004). The relaxed volume is 6.6% smaller. In the measured cell, the relaxed fractional coordinates put every atom but H within 0.09 Å of its measured place, and every H within 0.29 Å. A measured place of H is often rough, above all where it was found with X-rays, which hardly see H and put it too near the atom that it is bonded to."], "notes_on_the_results": {"notes": ["DFT reaches this structure both by itself and after a learned potential has taken the relaxation's first steps. No distortion of lower symmetry was looked for, except any that an order of spins or orbitals brings, so the crystal may be unstable against one.", "Its volume ends 7% smaller than in the measured structure from which it began. The calculation leaves out thermal and zero-point expansion.", "The strongest bonds, judged by their lengths, form separate Al₂C₉N₂H₂₄ groups, and the shortest contact between those is H–H at 2.23 Å. Between atoms other than H it is C–C at 3.69 Å.", "The formation energy is relative to N₂ molecules, H₂ molecules, fcc Al and graphite.", "No moments survive from a start with parallel spins.", "The band gap is indirect, from a point near k = (0.2, 0, 0.36) to Γ. The least direct gap lies at Γ. Here k is in the reciprocal axes of the conventional cell."]}, "run_times": {"relaxation_and_ground_state": ["The learned potential PET-MAD, first guess at the structure, which DFT may not use (74 atoms): 44 s on 4 vCPUs (AMD EPYC).", "r²SCAN+rVV10 single point, 2 runs (74 atoms, 18 k-points, spin-polarised): 12 to 13 s each on 16 vCPUs (AMD EPYC).", "r²SCAN+rVV10 relaxation, 4 runs (74 atoms): from 16 s (12 k-points, 7 steps) to 30 s (18 k-points, 10 steps) on 16 vCPUs (AMD EPYC), summing to 80 s.", "r²SCAN+rVV10 single point with band energies, 2 runs (74 atoms, 18 k-points): 15 s (bands at 31 k-points) and 22 s (bands at 69 k-points) on 16 vCPUs (AMD EPYC).", "Together these used 41 vCPU-minutes."]}}